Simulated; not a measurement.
{"formula": "RbInH2", "space_group": "Cmcm", "property": "electric field gradients and quadrupole couplings", "method": {"name": "r²SCAN", "program": "dft", "known_error": "In our tests on 74 crystals, 83 quadrupole couplings of various elements lay typically 10% from the measured ones, and within 25% four times in five, though small ones can be far off."}, "notes": ["The gradients are for atoms at rest. Vzz is the tensor's principal value of largest size. A coupling is the size of eQVzz/h, for the isotope's tabulated quadrupole moment Q (Stone, IAEA, INDC(NDS)-0833, 2021).", "Spin–orbit coupling is left out, which can move the gradients at and beside In. In our tests it moved some heavy elements' by next to nothing, and Bi's in Bi₂Se₃ by over half.", "Our tests had no ²H.", "The remaining notes are on the crystal's structure and ground state.", "The gap in r²SCAN is typically 20 to 30% too narrow, by our tests."], "values": {"sites": {"Rb": {"Vzz_1e21_V_per_m2": 2.41, "asymmetry": 0.69, "isotope": "87Rb", "quadrupole_coupling_size_MHz": 7.77, "highest_NQR_line_MHz": 4.18}, "In": {"Vzz_1e21_V_per_m2": 7.09, "asymmetry": 0.06, "Vzz_axis": "along a", "isotope": "115In", "quadrupole_coupling_size_MHz": 132, "highest_NQR_line_MHz": 22.0}, "H": {"Vzz_1e21_V_per_m2": 0.62, "asymmetry": 0.0, "isotope": "2H", "quadrupole_coupling_size_MHz": 0.043, "highest_NQR_line_MHz": 0.032}}}, "structure": {"cell": {"a": 5.803, "b": 12.96, "c": 5.065}, "sites": [["Rb", "4c", 0, 0.1507, 0.25], ["In", "4c", 0, 0.4488, 0.25], ["H", "8g", 0.2364, 0.3555, 0.25]], "relaxed_in": "r²SCAN", "starting_structure": "a calculated one from the Open Quantum Materials Database"}, "ground_state": {"method": "r²SCAN", "program": "dft", "energy_above_hull_meV_per_atom": 0, "magnetic_order": "none"}, "notes_on_the_results": {"notes": ["By Löwdin's projections, In's p orbital along the axis of Vzz holds 0.65 electrons, and the two across it 0.83 each on average. These counts move charge from anions to cations, so they compare only between sites with like neighbours, and to about 0.03 electron. In our tests an imbalance of under 0.2 electron followed the gradient poorly."]}, "run_times": {"this_property": ["r²SCAN single point with electric field gradients (8 atoms, 200 k-points): 11 s on 4 vCPUs (Intel Xeon).", "r²SCAN single point (8 atoms, 200 k-points): 5 s on 4 vCPUs (AMD EPYC).", "Together these used 64 vCPU-seconds."]}}